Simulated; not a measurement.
{"formula": "Cu2MgO4", "space_group": "I4_1/a", "property": "point defect", "of": {"defect": "Al on Mg's site"}, "method": {"name": "HSE06 supercell at one k-point, with the atoms held where r²SCAN left them after a search in PBEsol, and corrected for its size", "program": "VASP 6.6.1, with our DFT code for the band gap and the permittivities, and pydefect 0.10.1 for the correction"}, "notes": ["Charges from +1 to −1 were calculated, in a supercell of 84 atoms whose images lie 9.7 Å apart. There, at one mean-value k-point, away from Γ, VASP relaxed eleven defect structures with PBEsol, and then, with r²SCAN, the best at each charge that the defect held. A relaxation stops, often at its first step in the second functional, once it is predicted to gain under 4 meV more in the first or 8 meV in the second, and that gain is counted. One that runs out of steps may have up to 50 meV left. The size correction (after Kumagai and Oba) uses a static permittivity of 11 to 24 by axis.", "Only the nearest neighbours are listed, so longer bonds may be left out.", "A shallow level's depth isn't the hybrid's own, since the model takes its mass and permittivity from the study in r²SCAN.", "The remaining notes are on the crystal's structure and ground state.", "In our tests on oxides and fluorides of Cu or Ag that is beyond divalent, the gap in r²SCAN was typically 45 to 65% narrower than HSE06's, which may itself be too wide."], "caution": "Some of these results are doubtful; see the notes after them.", "structure": {"origin_choice": 2, "cell": {"a": 5.368, "c": 9.313}, "sites": [["Cu", "8c", 0, 0, 0], ["Mg", "4b", 0, 0.25, 0.625], ["O", "16f", 0.1569, 0.0468, 0.8272]], "relaxed_in": "r²SCAN", "starting_structure": "a calculated one from the Alexandria database"}, "values": {"host_band_gap_eV": 2.12, "stable_charges": [1, 0], "transition_levels": [{"charges": "+1/0", "above_valence_band_eV": 2.0, "below_conduction_band_eV": 0.12, "kind": "shallow donor"}]}, "ground_state": {"method": "r²SCAN", "program": "our DFT code", "energy_above_hull_meV_per_atom": 12, "magnetic_order": "none"}, "notes_on_the_results": {"notes": ["VASP then ran HSE06 on two of the defect's structures and on the perfect cell, with the atoms held. Those are the states that were stable in r²SCAN or might become so, and the hybrid hasn't tested any other charge. The valence-band top is the perfect cell's highest level, moved by r²SCAN's step from its k-point to the true top, and the gap of 2.1 eV is HSE06's by our DFT code.", "As the Fermi level rises through the gap, the defect's charge goes from +1 to 0. (+1/0) is shallow: no deeper state of its electron was found, and a hydrogen-like model with a calculated band mass of 1.9 free-electron masses binds it by roughly 0.12 eV. No negative state was found to be stable in the gap.", "Counting from the valence-band top, the study from r²SCAN's energies, in the same gap, has (+1/0) shallow, about 0.12 eV from the conduction-band bottom by a hydrogen-like model.", "At a charge of +1, it has 6 O at 1.97 to 2.07 Å, where Mg had 8 O at 2.19 to 2.33 Å (of which 2 O are now 2.55 Å away).", "In HSE06 some of the charge is in a band at a charge of 0, so that state is left out.", "At a charge of −1 the extra electrons spread widely from each of the search's usual starting structures that settled in PBEsol, whose conduction band lies too low. So four distorted starting structures were relaxed again at a k-point where that band lies 0.20 eV higher. None gave a settled structure with those electrons localised in the gap. A DX centre isn't ruled out.", "These further numbers aren't settled. A state at a charge of 0 isn't counted, since some of the charge is in a band. If it is counted, then by HSE06's own states, at +1 and 0, (+1/0) lies 0.29 eV below the conduction-band bottom. The energy of so spread an electron depends on the cell. At its one k-point, the perfect crystal's lowest empty level lies 0.06 eV above the conduction-band bottom, and the electron gains up to 0.16 eV by exchange with itself."], "on_the_method": {"known_error": "Twenty donors' levels were 0.13 eV from measured ones on average, but the eight deeper than 0.1 eV were 0.3 off and the worst 1.2."}}, "run_times": {"this_property": ["Our DFT code, r²SCAN single point (14 atoms, 75 k-points): 3 s on 4 vCPUs (AMD EPYC).", "Our DFT code, HSE06 single point with band energies (14 atoms, 5×5×5 k-mesh, bands at 1 k-point): 47 s on 16 vCPUs (Intel Xeon).", "Our DFT code, r²SCAN single point with band energies (14 atoms, 128 k-points, bands at 4 k-points): 4 s on 4 vCPUs (AMD EPYC).", "Our DFT code, r²SCAN DFPT Γ-point phonons, permittivity and Born charges with their ground state (14 atoms, 6×6×6 k-mesh, further k-points of its own for the field's response): 47 s on 16 vCPUs (AMD EPYC).", "pydefect, finite-size charge corrections, 10 runs: 2 s each on 4 vCPUs, summing to 20 s.", "Its runs, timed or not, include those on the perfect crystal, and the semilocal search for the defect's structures."]}}